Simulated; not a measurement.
{"formula": "CuHfF6", "space_group": "C2/m", "property": "effective masses", "method": {"name": "r²SCAN without spin–orbit coupling or phonons, as the bare bands' conductivity masses, averaged over each edge's carriers at 300 K", "program": "The DFT code and BoltzTraP2 26.3.1", "known_error": "We have no test on magnets or on bands as narrow as its electrons' and holes', whose masses depend strongly on the functional, and whose real carriers often hop as small polarons."}, "notes": ["A carrier's mass is the harmonic mean over directions.", "The distance to the next band is the least at one k-point, among the states within 0.1 eV of the edge.", "The masses are averaged over magnetic domains.", "The moments are held in their order, which a real crystal may have lost at 300 K. Another order, even of nearly the same energy, can halve or double a heavy mass.", "Values are capped at 50 mₑ. A heavier mass is only rough, and the interpolation's noise can make it far too light.", "The remaining notes are on the crystal's structure and ground state.", "r²SCAN can choose the wrong magnetic order, or give one to a crystal that really has none."], "caution": "Some of these results are doubtful; see the notes after them.", "values": {"electron_mass_mₑ": "over 50", "electron_masses_by_direction_mₑ": {"along b": "over 50", "at 3° from a": "over 50", "at 3° from the normal to the ab plane": "over 50"}, "electron_density_of_states_mass_mₑ": 32, "effective_density_of_conduction_states_at_300_K_per_cm3": 4.5e+21, "distance_to_the_next_conduction_band_of_its_spin_eV": 4.05, "hole_mass_mₑ": 41, "hole_masses_by_direction_mₑ": {"at 13° from the normal to the ab plane": 20, "along b": "over 50", "at 13° from a": "over 50"}, "hole_density_of_states_mass_mₑ": 18, "effective_density_of_valence_states_at_300_K_per_cm3": 2e+21, "distance_to_the_next_valence_band_of_its_spin_eV": 0.85}, "structure": {"cell": {"a": 7.728, "b": 7.902, "c": 5.583, "beta": 132.77}, "sites": [["Cu", "2a", 0, 0, 0], ["Hf", "2b", 0, 0.5, 0], ["F", "4g", 0, 0.2459, 0], ["F", "4i", 0.2003, 0, 0.9131], ["F", "4i", 0.3095, 0, 0.5248]], "relaxed_in": "r²SCAN", "starting_structure": "a calculated one, made by putting other elements into a structure from the Materials Project or the Crystallography Open Database and relaxing it with the learned potential PET-OMat"}, "ground_state": {"method": "r²SCAN", "program": "dft", "energy_above_hull_meV_per_atom": 47, "magnetic_order": "antiferromagnetic"}, "notes_on_the_results": {"notes": ["Electrons: 78 mₑ along b, 80 at 3° from a and 1200 at 3° from the normal to the ab plane, with a harmonic mean of 120. Their density-of-states mass, with all bands and valleys, is 31.8 mₑ. At the edge's own wavevector, the next band of its spin lies 4.41 eV higher. Among the states within 0.1 eV of the edge, that vertical distance falls to about 4.05 eV.", "Holes: 20.3 mₑ at 13° from the normal to the ab plane, 64 along b and 120 at 13° from a, with a harmonic mean of 41.0. Their density-of-states mass, with all bands and valleys, is 18.2 mₑ. At the edge's own wavevector, the next band of its spin lies 0.90 eV lower. Among the states within 0.1 eV of the edge, that vertical distance falls to about 0.85 eV.", "The gap of these bands, 1.21 eV, is well under HSE06's, 4.79, but HSE06 can overstate the gaps of such compounds, so either may be the nearer.", "The magnetic cell is twice as large as the crystal's primitive cell. That folds the bands, so the next band can be the same one, brought from another wavevector.", "The remaining notes are on the crystal's structure and ground state.", "Started from a learned potential's guess instead, DFT relaxes the crystal into another form, with space group P-1 and 14.12 Å³ per atom, which is 6 meV per atom lower, and which the energy above the hull doesn't count.", "Without a U, the gap in r²SCAN of a compound with moments on an open d shell can be several times too narrow."]}, "run_times": {"this_property": ["r²SCAN single point with band energies, 5 runs (16 atoms, 180 k-points, spin-polarised): from 29 s (bands at 1 k-point) to 49 s (bands at 320 k-points) on 16 vCPUs (AMD EPYC), summing to 3.3 min.", "BoltzTraP2, band interpolation and Boltzmann transport (16 atoms, 4 bands, 150 irreducible k-points): 4 s on 4 vCPUs (AMD EPYC).", "Together these used 54 vCPU-minutes."]}}